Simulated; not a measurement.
{"formula": "Ni3CuZn4", "space_group": "I4/mmm", "property": "plasma frequency and Fermi velocity", "method": {"name": "r²SCAN", "program": "The DFT code and BoltzTraP2 26.3.1", "known_error": "In our tests on 28 metals, its plasma frequencies missed the measured ones by 13% in the median and were mostly too high, most of all in the magnets Fe and FeSn, at 1.7 and 2.6 times the measured."}, "notes": ["BoltzTraP2 interpolated the bands from 525 irreducible k-points. The sums over the Fermi surface are at 300 K, without spin–orbit coupling. The plasma frequency is Drude's, unscreened. All electrons are taken to have one mean free path λ, which isn't calculated. Correlations that make electrons heavier are left out."], "caution": "The crystal's structure or ground state is in some doubt; see the notes after the results.", "structure": {"cell": {"a": 3.741, "c": 13.46}, "sites": [["Ni", "2a", 0, 0, 0], ["Ni", "4e", 0, 0, 0.2487], ["Cu", "2b", 0, 0, 0.5], ["Zn", "8g", 0, 0.5, 0.1275]], "relaxed_in": "r²SCAN", "starting_structure": "a calculated one from the Alexandria database"}, "values": {"plasma_frequency_eV": 6.66, "rms_fermi_velocity_1e5_m_per_s": 8.55, "resistivity_times_mean_free_path_1e-16_ohm_m2": 9.73, "lowest_plasma_frequency_eV": 5.93, "highest_plasma_frequency_eV": 7.92, "resistivity_times_mean_free_path_along_best_axis_1e-16_ohm_m2": 7.21, "resistivity_times_mean_free_path_along_worst_axis_1e-16_ohm_m2": 11.8}, "ground_state": {"method": "r²SCAN", "program": "dft", "energy_above_hull_meV_per_atom": 3, "magnetic_order": "none"}, "notes_on_the_results": {"notes": ["The plasma frequency is 5.93 eV in the ab plane and 7.92 along c, with a root mean square of 6.66. On their own k-mesh, these sums have 0.27 states per eV and atom at the Fermi level.", "The resistivity times λ is 11.8 × 10⁻¹⁶ Ω m² in the ab plane and 7.21 along c, with a harmonic mean of 9.73.", "The remaining notes are on the crystal's structure and ground state.", "The crystal's relaxation moved far from the starting structure."]}, "run_times": {"this_property": ["r²SCAN single point with band energies, 2 runs (8 atoms, 512 k-points): 12 s (bands at 87 k-points) and 18 s (bands at 212 k-points) on 4 vCPUs (AMD EPYC).", "r²SCAN single point with band energies, 3 runs (8 atoms, 512 k-points): from 10 s (bands at 320 k-points) to 18 s (bands at 525 k-points) on 16 vCPUs (AMD EPYC), summing to 40 s.", "BoltzTraP2, band interpolation and Boltzmann transport, 3 runs (8 atoms, 6 bands): from 11 s (212 irreducible k-points) to 15 s (525 irreducible k-points) on 4 vCPUs (AMD EPYC), summing to 40 s.", "Together these used 15 vCPU-minutes."]}}